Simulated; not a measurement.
{"formula": "SrLa4Al4TiO15", "space_group": "Cmmm", "property": "Bader charges", "method": {"name": "r²SCAN, with Bader's analysis of the density", "program": "our DFT code", "known_error": "In our tests on over 100 crystals, our DFT code's and VASP's mean charges of an element differed by 0.01 e in the median, and by about 0.3 e at most, in perchlorates, where our DFT code's match a calculation with all the electrons."}, "notes": ["Sites are numbered by element in the order of the structure's list, and are given only where an element's atoms differ by 0.05 e or more.", "A Bader charge is not an oxidation state: in a salt it's usually smaller, and in an alloy it also counts how the atoms share the space.", "Our own script averages the atoms' charges, and gives any maximum of the density on a bond between two like atoms of a non-metal or metalloid to those atoms.", "The remaining notes are on the crystal's structure and ground state.", "In a wide-gap oxide of Ti, V, Nb, Ta, Mo or W, the gap in r²SCAN is typically 0 to 15% below the measured edge of absorption, by our tests."], "structure": {"cell": {"a": 5.378, "b": 26.954, "c": 3.822}, "sites": [["Sr", "2a", 0, 0, 0], ["La", "4i", 0, 0.2, 0], ["La", "4i", 0, 0.3973, 0], ["Al", "4j", 0, 0.1013, 0.5], ["Al", "4j", 0, 0.2992, 0.5], ["Ti", "2c", 0.5, 0, 0.5], ["O", "2b", 0.5, 0, 0], ["O", "4f", 0.25, 0.25, 0.5], ["O", "4i", 0, 0.1031, 0], ["O", "4i", 0, 0.2998, 0], ["O", "8q", 0.2485, 0.4478, 0.5], ["O", "8q", 0.2487, 0.3491, 0.5]], "relaxed_in": "r²SCAN", "starting_structure": "a calculated one from the Alexandria database"}, "values": {"mean_charges_e": {"Sr": 1.62, "La": 2.16, "Al": 2.59, "Ti": 2.33, "O": -1.53}, "charges_of_unlike_sites_e": {"O1": -1.32, "O2": -1.59, "O3": -1.58, "O4": -1.58, "O5": -1.45, "O6": -1.58}, "mean_basin_volumes_Å3": {"Sr": 15.0, "La": 16.7, "Al": 3.1, "Ti": 6.4, "O": 11.8}}, "ground_state": {"method": "r²SCAN", "program": "our DFT code", "energy_above_hull_meV_per_atom": 9, "magnetic_order": "none"}, "run_times": {"this_property": ["Our DFT code, r²SCAN single point with Bader charges (25 atoms, 140 k-points): 14 s on 16 vCPUs (AMD EPYC)."]}}